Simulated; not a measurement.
{"formula": "Sr4SnSe5", "space_group": "I4", "property": "large polarons", "method": {"name": "r²SCAN+rVV10, by Fröhlich's model and Feynman's solution of it, from the band masses, the Born charges and the vibrations at Γ, with the response to a field in r²SCAN", "program": "dft", "known_error": "In our tests on six simple semiconductors and halides, the electrons' coupling lay within 20% of the value that follows from measurements in five (listed by Devreese, arXiv:cond-mat/0004497) and was half of it in CuCl (whose measured phonon we took from memory), and holes, edges of d or f bands and compounds of Pb, Bi or Po weren't tested."}, "notes": ["Spin–orbit coupling is left out. Where an edge is made of the levels of Sn or Se, other than s levels, it can change that carrier's mass severalfold, and the other values change with the mass.", "Masses are in electron masses, at the polar phonons' energy from each band edge, and α is the Fröhlich coupling. The model leaves out short-range forces, which can trap a carrier whatever its α.", "Here k is in the reciprocal vectors of the cell that is given.", "The remaining notes are on the crystal's structure and ground state.", "The gap in r²SCAN+rVV10 is typically 20 to 30% too narrow, by our tests."], "caution": "Some of these results are doubtful; see the notes after them.", "values": {"electron_frohlich_coupling": null, "electron_polaron_binding_meV": null, "electron_polaron_mass_m_e": null, "hole_frohlich_coupling": 3.21, "hole_polaron_binding_meV": 68, "hole_polaron_mass_m_e": null, "mean_longitudinal_polar_phonon_meV": 20}, "structure": {"cell": {"a": 9.817, "c": 6.231}, "sites": [["Sr", "8c", 0.1011, 0.2995, 0], ["Sn", "2a", 0, 0, 0.4824], ["Se", "2a", 0, 0, 0.0397], ["Se", "8c", 0.0993, 0.2984, 0.4988]], "relaxed_in": "r²SCAN+rVV10", "starting_structure": "a calculated one from the Alexandria database"}, "ground_state": {"method": "r²SCAN+rVV10", "program": "dft", "energy_above_hull_meV_per_atom": 20, "magnetic_order": "none"}, "notes_on_the_results": {"notes": ["ε∞ is 6.06 and ε₀ is 18.6, and 1/ε∞ − 1/ε₀, as a mean over directions, is 0.111. The longitudinal polar modes that screen most lie between 9 and 25 meV.", "Electrons, at the zone-boundary point k = (1, 0, 0): the conductivity mass is 0.41, and α uses ⟨√m⟩² = 0.45. Summed over the polar modes, α is 1.91, and with a mean phonon of 21 meV the length √(ħ/2mω) is 20.3 Å. The polaron is bound by 40.2 meV, and its mass is 0.63. With the band's anisotropy, the coupling is taken to add to the polaron's mass as α = 2.19 would in a round band. By direction and band, the masses run from about 0.31 to 1.2 or more, so one mass stands for them only roughly. None of these numbers for the electrons counts as a value, since in r²SCAN+rVV10 another valley at the zone-boundary point k = (0.5, 0.5, 0), or a flat stretch of the band, lies within 0.05 eV of their edge, and the model leaves that out.", "Holes, at the zone-boundary point k = (0.5, 0.5, 0.5): the conductivity mass is 0.54, and α uses ⟨√m⟩² = 1.1. Summed over the polar modes, α is 3.21, and with a mean phonon of 20 meV the length √(ħ/2mω) is 13.0 Å. The polaron is bound by 68.2 meV, and its mass is 2.8. With the band's anisotropy, the coupling is taken to add to the polaron's mass as α = 5.54 would in a round band. By direction and band, the masses run from about 0.19 to 6.0 or more, so one mass stands for them only roughly. The polaron's mass counts as no value, since at so strong a coupling it rises steeply with any error in α, and the carrier may trap itself."]}, "run_times": {"this_property": ["r²SCAN+rVV10 finite-difference Γ-point phonons with their ground state (10 atoms, 45 k-points): 51 s on 16 vCPUs (AMD EPYC).", "r²SCAN DFPT permittivity and Born charges with their ground state (10 atoms, 45 k-points, 6×6×6 k-mesh for the density and further k-points of its own for the field's response): 90 s on 16 vCPUs (AMD EPYC).", "r²SCAN+rVV10 single point with band energies, 2 runs (10 atoms, 32 k-points): 10 s (bands at 49 k-points) and 14 s (bands at 98 k-points) on 16 vCPUs (AMD EPYC).", "r²SCAN+rVV10 single point with band energies, 2 runs (10 atoms, 32 k-points, bands at 30 k-points): 12 to 13 s each on 4 vCPUs (AMD EPYC).", "Together these used 46 vCPU-minutes."]}}